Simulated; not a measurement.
{"property": "capture of carriers at a defect's level", "host": "4H-SiC", "formula": "SiC", "space_group": "P6_3mc", "defect": "P on a site of C next to an interstitial N", "symbol": "P_C–N_i", "level": "(+2/+1)", "lies_on": "the quasi-cubic site of C", "series": ["Capture at the levels of P_C–N_i in 4H-SiC", "Capture at the (+2/+1) level of P_C in 4H-SiC, alone and with a neighbouring defect", "Capture at the (+2/+1) level of N_i in 4H-SiC, alone and with a neighbouring defect"], "method": "Every value is calculated by DFT, and not measured, in our plane-wave PAW DFT code. Each is under its method's name: the screened hybrid HSE06; DD-r²SCAN, which is r²SCAN with a share of 1/ε∞ = 0.151 of unscreened exact exchange; the middle-range hybrid HISS; or plain r²SCAN, whose gap is too narrow. The cell has 160 sites, on r²SCAN's lattice, with a shifted 2×2×2 k-mesh and smooth cutoffs centred on 480 eV (HSE06 and HISS) and 510 eV (DD-r²SCAN and r²SCAN). Each charge's start came from a search of many sites, shapes and spins in r²SCAN and HSE06, on an earlier build, or from further HSE06 relaxations that bettered it. HSE06 relaxed those starts. To find two states that a downhill path joins, one charge's structure is then given the other charge and relaxed. Each method relaxed both states at those spins, and followed each along the line through the minima, with closed shells kept unpolarised. Lower electronic states were searched for at both minima's structures, and not at the other points. The points take a looser SCF tolerance than the default, which moved a test's energy by under 0.2 meV. Where the carrier leaves its orbital on the defect, the difference of the two curves is extended as a straight line. Levels have Kumagai and Oba's correction (Phys. Rev. B 89, 195205), and count from that method's own band edges. The ions beyond the cell are added, as a second vibration that a point charge displaces, to the relaxation energies, Huang–Rhys factors, light, barriers and cross-sections. Cross-sections follow Alkauskas, Yan and Van de Walle (Phys. Rev. B 90, 075202), on each method's anharmonic curves. All take HSE06's electron–phonon coupling with the bands within 26 meV of the edge, uncorrected for the cell's charge, and a point charge's Sommerfeld factor at HSE06's harmonic mean mass. That analysis is by our own code. There is no spin–orbit coupling, dispersion term, vibrational entropy or narrowing of the gap by vibrations.", "lab_check": {"result": "This kind missed most of the marks that were set before it was compared with measurements. Only its levels passed. The figures are HSE06's, mostly for Si, Ge and GaN, and no gate oxide or silicon nitride was checked.", "levels": "Passed in HSE06 and DD-r²SCAN, and missed in the other two. 55 of 57 were found, and missed by 0.13 eV on average (10% of the gap), and by up to 0.67. DD-r²SCAN's missed by 0.13, HISS's by 0.18 and r²SCAN's by 0.28. Differences within a host missed by 0.14 eV, which is 90% of their mean size, though those over 0.2 eV had the right sign in 93% of pairs. The only three in oxides (Ga₂O₃ and ZnO) were all about 0.4 eV too shallow (34 to 71% of their depth). HSE06's gaps of GaN and AlN are 8% too narrow, and the other hybrids' 5 to 16% too wide. Oxides' gaps may be further off.", "relaxation_energies": "Missed. 20 were too large by 0.17 eV on average (53% of the measured mean), as an offset and not a factor, and the other hybrids' were larger still. In GaN about 0.07 eV of that comes from how the measured ones are defined. Changes within a host were good to 28%, and those over 0.1 eV had the right sign in 96% of pairs. Ten phonon energies were 37% too low, largely as they leave out the ions beyond the cell.", "light": "Missed. All 16 energies were too low, by 0.45 eV on average (17%; DD-r²SCAN's missed by 12% and HISS's by 11%) and by up to 1.3 in ZnO, though changes over 0.2 eV within a host all had the right sign. Ten widths in GaN were within 11% on average, but their order was unreliable.", "cross_sections": "Missed badly. 30 of 44 got a value. The 16 that release under three times their relaxation energy were off by a median factor of 10, and by up to 10⁵. The other 14 were off by a median factor of about 6,000, and by up to 10¹⁰ or more, nearly all too low, as were all 7 at attractive centres.", "barriers": "Missed. The cross-sections' own had a value for only 11, which missed by 0.02 eV on average, or as much as their size. Of the 16 classical barriers on the curves, 8 were under 0.1 eV, and the rest were 0.12 to 2.3 eV. So a high barrier or a small cross-section here doesn't show that the real capture is slow."}, "known_error": "A random sample, of 69 levels of 25 defects, was repeated in HSE06 in a cell about twice as large, at one k-point. In gaps over 2 eV the levels moved by 0.3% of the gap on average, the relaxation energies by 1.5% of their mean and the barriers by 5% of theirs. In narrower gaps those were 1.3%, 7% and 27%, the last mostly in a few cases. Cross-sections typically moved under twofold, but at worst by over 10⁵ (in Ge). By the later, fuller set of those repeats, about one in nine distances between the minima, and one in seven Huang–Rhys factors, moved by 10% or more. Searching 26 crossings in all coordinates changed their barriers by about 20% of their mean, and lowered 5 by over 0.1 eV. In a small cell, VASP's HSE06 repeated 172 sums of the two relaxation energies to 0.3% of their mean in the wider gaps, and to 0.5% in the narrower. In one more it ended in another electronic state, and was 55% higher. A barrier that rests on an extended curve is rough. Searching 61 defects again, with three times the random moves, found a lower state at 7 of their 183 stable charges (4%).", "definitions": "Q is the mass-weighted distance along the straight line from the higher charge's minimum (x = 0) to the lower's (x = 1). A charge's relaxation energy is its energy at the other's structure above its own minimum. Its phonon energy is from the cell's curvature along Q about that minimum, and its Huang–Rhys factor counts the phonons in its relaxation. A barrier on the curves is the least classical energy at which the two states meet, with the carrier at its band's edge. Tunnelling or a crossing off the line can make a real activation energy far lower, and a repulsive centre's field adds to it. Marcus's is (released − λ)²/4λ, for the mean relaxation energy λ, where the two are within twofold. A capture is inverted if it releases more than the final charge's relaxation energy. Light's energies are vertical ones, between the level and that band's edge. They're given where they lie in the gap and both charges keep the carrier on the defect, and don't show that it glows. A width is at half height, for a Gaussian. It takes one vibration along the line for all those in the cell, and so is narrower than they would give wherever soft and stiff ones both take part. A cross-section is for direct capture by many phonons alone, into one final structure, and is the coefficient over √(3kT/m), with the density-of-states mass. It leaves out capture through excited or hydrogen-like states, other vibrations, Auger capture and light, so a real one can be far larger. The carrier is taken to be in its band, though many oxides trap holes by themselves. A host's atom between the sites, with an empty site beside it, has sometimes just swung aside by about 1 Å, with its bonds whole. A small v is a vacancy.", "band_gap_eV": {"HSE06": 3.14, "DD-r²SCAN": 3.5, "HISS": 3.68, "r²SCAN": 2.61}, "level_above_valence_band_eV": {"HSE06": 0.62, "DD-r²SCAN": 0.64, "HISS": 0.76, "r²SCAN": 0.24}, "distance_between_the_minima_u½Å": {"HSE06": 0.76, "DD-r²SCAN": 0.74, "HISS": 0.77, "r²SCAN": 0.7}, "longest_move_of_an_atom_Å": {"HSE06": 0.08, "DD-r²SCAN": 0.08, "HISS": 0.08, "r²SCAN": 0.08}, "part_of_each_relaxation_energy_from_ions_beyond_the_cell_eV": 0.09, "states": [{"charge": 2, "net_spin_μB": 0, "structure_in_HSE06": "Those two atoms are 4.22 Å apart. Of the host's other atoms, these have drawn apart: Si–C from 1.89 to 2.56 Å and Si–C from 1.89 to 2.53 Å.", "relaxation_energy_eV": {"HSE06": 0.47, "DD-r²SCAN": 0.47, "HISS": 0.54, "r²SCAN": 0.4}, "phonon_energy_meV": {"HSE06": 76, "DD-r²SCAN": 77, "HISS": 81, "r²SCAN": 73}, "Huang_Rhys_factor": {"HSE06": 5.8, "DD-r²SCAN": 5.7, "HISS": 6.4, "r²SCAN": 4.9}}, {"charge": 1, "net_spin_μB": 1, "structure_in_HSE06": "One P lies on a 4-fold site of C, with 4 Si at 2.16 to 2.27 Å. One N lies 0.88 Å from a 4-fold site of C, with 1 C at 1.40 Å and 3 Si at 1.77 to 1.95 Å. Those two atoms are 4.20 Å apart. Of the host's other atoms, these have drawn apart: Si–C from 1.89 to 2.53 Å and Si–C from 1.89 to 2.47 Å.", "relaxation_energy_eV": {"HSE06": 0.53, "DD-r²SCAN": 0.53, "HISS": 0.61, "r²SCAN": 0.46}, "phonon_energy_meV": {"HSE06": 81, "DD-r²SCAN": 83, "HISS": 86, "r²SCAN": 80}, "Huang_Rhys_factor": {"HSE06": 6.2, "DD-r²SCAN": 6.1, "HISS": 6.8, "r²SCAN": 5.4}}], "electron_capture": {"reaction": "P_C–N_i(+2) + e⁻ → P_C–N_i(+1)", "centre": "attractive", "energy_released_eV": {"HSE06": 2.52, "DD-r²SCAN": 2.86, "HISS": 2.92, "r²SCAN": 2.37}, "barrier_rests_on_an_extended_curve_in": "DD-r²SCAN, HISS and r²SCAN", "barrier_on_the_curves_eV": {"DD-r²SCAN": "over 2.5"}, "Marcus's_barrier_eV": {"HSE06": 2.04, "DD-r²SCAN": "over 2.5", "HISS": 2.39, "r²SCAN": 2.2}, "emitted_light_eV": {"HSE06": 1.99, "DD-r²SCAN": 2.33, "HISS": 2.31, "r²SCAN": 1.91}, "its_width_at_0_K_eV": {"HSE06": 0.51, "DD-r²SCAN": 0.52, "HISS": 0.56, "r²SCAN": 0.48}, "absorbed_light_that_frees_the_carrier_eV": {"HSE06": 2.99, "DD-r²SCAN": 3.33, "HISS": 3.46}, "doubts_on_the_cross_section": "In HSE06 the capture releases over three times its relaxation energy, where one vibration gives far too little, and other routes usually take over. An attractive centre often captures much faster through its hydrogen-like states.", "direct_multiphonon_cross_section_at_300_K_cm²": {"HSE06": 1.7e-23, "DD-r²SCAN": "under 1e-24", "HISS": "under 1e-24", "r²SCAN": 1.7e-23}, "in_HSE06": {"coupling_eV_per_u½Å": 0.019, "coupling_taken_at": "P_C–N_i(+1)", "Sommerfeld_factor_at_300_K": 19.0, "coefficient_at_300_K_cm³_per_s": 3.4e-16, "cross_section_cm²": {"150 K": 1.7e-23, "450 K": 4.4e-23}, "its_activation_energy_near_300_K_eV": 0.03}}, "hole_capture": {"reaction": "P_C–N_i(+1) + h⁺ → P_C–N_i(+2)", "centre": "repulsive", "energy_released_eV": {"HSE06": 0.62, "DD-r²SCAN": 0.64, "HISS": 0.76, "r²SCAN": 0.24}, "barrier_on_the_curves_eV": {"HSE06": 0.01, "DD-r²SCAN": 0.02, "HISS": 0.03, "r²SCAN": 0.02}, "Marcus's_barrier_eV": {"HSE06": 0.01, "DD-r²SCAN": 0.01, "HISS": 0.02, "r²SCAN": 0.02}, "emitted_light_eV": {"HSE06": 0.15, "DD-r²SCAN": 0.17, "HISS": 0.22}, "absorbed_light_that_frees_the_carrier_eV": {"HSE06": 1.15, "DD-r²SCAN": 1.17, "HISS": 1.37, "r²SCAN": 0.7}, "direct_multiphonon_cross_section_at_300_K_cm²": {"HSE06": 1.6e-17, "DD-r²SCAN": 1.5e-17, "HISS": 1.3e-17, "r²SCAN": 9.5e-18}, "its_range_among_the_hybrids_in_decades": 0.1, "in_HSE06": {"coupling_eV_per_u½Å": 0.057, "coupling_taken_at": "P_C–N_i(+2)", "Sommerfeld_factor_at_300_K": 0.0028, "coefficient_at_300_K_cm³_per_s": 1.5e-10, "cross_section_cm²": {"150 K": 2.8e-18, "450 K": 3.6e-17}, "its_activation_energy_near_300_K_eV": 0.06}}, "agreement_between_methods": {"the_level_lies": {"in the gap's lower half": "HSE06, DD-r²SCAN, HISS and r²SCAN"}, "the_lower_barrier_on_the_curves_is": {"the hole's": "HSE06, DD-r²SCAN, HISS and r²SCAN"}, "the_electron's_capture_is": {"inverted": "HSE06, DD-r²SCAN, HISS and r²SCAN"}, "the_hole's_capture_is": {"inverted": "HSE06, DD-r²SCAN and HISS", "not inverted": "r²SCAN"}, "range_of_λ_among_the_hybrids_as_percent_of_its_mean": 14}, "atoms_in_HSE06": {"orbital_that_takes_the_carrier": "By Löwdin's projections at x = 0.5 and one k-point, which can make like atoms differ, it has 61% on C1 (mostly p) and 9% on N1 (mostly p), and 6% on the half of the atoms that is furthest from the defect.", "bonds_and_near_distances_that_change_most_Å_from_+2_to_+1": ["Si2–N1 1.859 → 1.779", "Si1–N1 1.844 → 1.770", "C1–N1 1.324 → 1.397", "C1–Si8 1.866 → 1.810", "Si7–C1 1.852 → 1.808", "Si3–N1 1.993 → 1.954"], "columns": "atom | place at x = 0, in Å from the defect's middle | move to x = 1, in Å | moments at x = 0 and 1, in μB | Bader charges likewise", "nearest_atoms": ["P1 | 0.01 0.22 2.10 | 0.00 0.00 -0.01 | 0.00 0.00 | -2.06 -2.06", "N1 | -0.01 -0.22 -2.10 | 0.00 -0.07 0.03 | 0.00 0.10 | -2.02 -2.09", "C1 | 0.02 0.69 -3.06 | 0.02 -0.01 -0.01 | 0.00 0.50 | -0.60 -1.10", "Si1 | -1.72 -0.90 -2.06 | 0.04 0.02 0.01 | 0.00 0.03 | 2.91 2.93", "Si2 | 1.73 -0.88 -2.06 | -0.05 0.02 0.00 | 0.00 0.03 | 2.90 2.93", "Si3 | 0.00 0.18 -0.15 | 0.00 -0.02 -0.02 | 0.00 0.01 | 2.87 2.87", "Si4 | -1.71 1.20 2.95 | 0.00 0.00 0.00 | 0.00 0.00 | 2.80 2.79", "Si5 | 1.73 1.21 2.94 | 0.00 0.00 0.00 | 0.00 0.00 | 2.80 2.79", "Si6 | 0.01 -1.77 2.95 | 0.00 0.00 0.00 | 0.00 0.00 | 2.80 2.79", "Si7 | 0.02 2.33 -2.21 | 0.00 -0.05 -0.03 | 0.00 0.05 | 2.88 2.90", "Si8 | 0.00 0.27 -4.88 | 0.00 0.01 0.04 | 0.00 0.05 | 2.88 2.90"]}, "curves_in_HSE06": {"columns": "x | Q in u½Å | the cell's energy in eV above its own minimum, of P_C–N_i(+2) | of P_C–N_i(+1). Brackets mark a point that the curve leaves out, as one charge's electrons are changing their state there or before it, and a dash one that wasn't obtained.", "points": ["-2.50 | -1.89 | 2.606 | (4.728)", "-1.85 | -1.40 | 1.406 | 3.413", "-1.22 | -0.93 | 0.606 | 2.128", "-0.60 | -0.45 | 0.143 | 1.119", "0.00 | 0.00 | 0.000 | 0.443", "0.25 | 0.19 | 0.024 | 0.250", "0.50 | 0.38 | 0.097 | 0.112", "0.75 | 0.57 | 0.217 | 0.028", "1.00 | 0.76 | 0.383 | 0.000", "1.56 | 1.18 | 0.915 | 0.142", "2.15 | 1.62 | 1.701 | 0.603", "2.74 | 2.07 | (2.713) | 1.403", "3.36 | 2.54 | (3.988) | 2.601"]}, "host_crystal": {"primitive_cell_Å": ["3.0779 0.0000 0.0000", "-1.5390 2.6655 0.0000", "0.0000 0.0000 10.0772"], "supercell_matrix": [[0, 4, 0], [2, -1, -1], [-5, -2, 0]], "nearest_image_Å": 12.3, "means_over_directions_in_r²SCAN": {"optical_permittivity": 6.64, "static_permittivity": 10.0, "mean_longitudinal_optical_phonon_meV": 121}, "masses_of_one_band_and_valley_in_HSE06": {"electron": {"density_of_states": 0.35, "harmonic_mean": 0.34}, "hole": {"density_of_states": 1.6, "harmonic_mean": 0.68}}}, "notes_on_the_results": {"notes_with_values_in_HSE06_unless_they_name_another_method": ["At the charge +2 the two parts aren't bonded to each other, but lie on opposite sides of one Si.", "At the charge +1 the two parts aren't bonded to each other, but lie on opposite sides of one Si."]}, "run_times": ["HSE06 relaxation and search for lower electronic states in our DFT code, 3 runs (161 atoms): 24 to 26 s each on one H100.", "HSE06 in our DFT code: both charges' relaxations, the points of both curves, and the searches for lower electronic states (161 atoms): 230 s on one H100.", "HSE06 relaxation of the perfect supercell, and band edges in the primitive cell, in our DFT code (160 atoms): 14 s on one H200.", "HSE06 electron–phonon couplings with the band edges in our DFT code (161 atoms): 126 s on one H100.", "DD-r²SCAN in our DFT code: both charges' relaxations, the points of both curves, and the searches for lower electronic states (161 atoms): 269 s on one H100.", "DD-r²SCAN relaxation of the perfect supercell, and band edges in the primitive cell, in our DFT code (160 atoms): 15 s on one H200.", "HISS in our DFT code: both charges' relaxations, the points of both curves, and the searches for lower electronic states (161 atoms): 247 s on one H100.", "HISS relaxation of the perfect supercell, and band edges in the primitive cell, in our DFT code (160 atoms): 38 s on one H200.", "r²SCAN in our DFT code: both charges' relaxations, the points of both curves, and the searches for lower electronic states (161 atoms): 1,746 s on 32 vCPUs (AMD EPYC 9755).", "r²SCAN relaxation of the perfect supercell, and band edges in the primitive cell, in our DFT code (160 atoms): 17 s on 32 vCPUs (AMD EPYC)."]}